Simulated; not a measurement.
{"formula": "Ag2CdF6", "space_group": "P-1", "property": "electric field gradients and quadrupole couplings", "method": {"name": "r²SCAN", "program": "dft", "known_error": "In our tests on 74 crystals, none a known magnet or with a U, 83 quadrupole couplings lay typically 10% from the measured ones, but small ones can be far off, and in four salts with nearly degenerate d orbitals Fe's Mössbauer splittings were mostly 1.6 to 3 times too large."}, "notes": ["The gradients are for atoms at rest. Vzz is the tensor's principal value of largest size. A site's number counts its element's sites in the structure's order.", "The gradients are those of the magnetic state, whose order, uneven filling of the orbitals or slight distortion can give a site a gradient or an asymmetry that the structure's symmetry forbids. Where it makes a site's atoms differ, the largest is given.", "The remaining notes are on the crystal's structure and ground state.", "r²SCAN can choose the wrong magnetic order, or give one to a crystal that really has none."], "caution": "Some of these results are doubtful; see the notes after them.", "values": {"sites": {"Ag": {"Vzz_1e21_V_per_m2": -18.0, "asymmetry": 0.41, "Vzz_axis": "at 87° to its shortest bond (to F)"}, "Cd": {"Vzz_1e21_V_per_m2": -5.3, "asymmetry": 0.77}, "F1": {"Vzz_1e21_V_per_m2": 9.72, "asymmetry": 0.58}, "F2": {"Vzz_1e21_V_per_m2": 8.53, "asymmetry": 0.9}, "F3": {"Vzz_1e21_V_per_m2": 7.23, "asymmetry": 0.53}}}, "structure": {"cell": {"a": 3.915, "b": 5.48, "c": 6.228, "alpha": 104.42, "beta": 105.38, "gamma": 98.21}, "sites": [["Ag", "2i", 0.3501, 0.3338, 0.6688], ["Cd", "1a", 0, 0, 0], ["F", "2i", 0.1305, 0.8883, 0.3332], ["F", "2i", 0.1932, 0.3894, 0.3284], ["F", "2i", 0.4704, 0.7584, 0.0123]], "relaxed_in": "r²SCAN", "starting_structure": "a calculated one from the Alexandria database"}, "ground_state": {"method": "r²SCAN", "program": "dft", "energy_above_hull_meV_per_atom": 48, "magnetic_order": "antiferromagnetic"}, "notes_on_the_results": {"notes": ["By Löwdin's projections, Ag's d orbitals hold 9.37 electrons, and dxy + dx²−y² − (dxz + dyz)/2 − dz² is −0.57, with z along the axis of Vzz. These counts move charge from anions to cations, so they compare only between sites with like neighbours, and to about 0.03 electron. A positive imbalance makes Vzz more positive, but uneven p orbitals, which aren't counted, often outweigh it.", "Where the asymmetry is near 1, Vzz's sign and axis say little.", "The remaining notes are on the crystal's structure and ground state.", "The crystal's relaxation began in space group C2/m with 9 atoms in the primitive cell, and didn't keep that symmetry.", "A non-collinear magnetic order, of which none was calculated, is likely to be lower.", "Without a U, the gap in r²SCAN of a compound with moments on an open d shell can be several times too narrow."]}, "run_times": {"this_property": ["r²SCAN single point with electric field gradients (18 atoms, 180 k-points, spin-polarised): 2.2 min on 4 vCPUs (Intel Xeon).", "r²SCAN single point (18 atoms, 180 k-points, spin-polarised): 5.2 min on 4 vCPUs (Intel Xeon).", "Together these used 30 vCPU-minutes."]}}